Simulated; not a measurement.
{"material": "ZrGa on c-BN(110)", "family": "contacts to nitride semiconductors", "design": {"semiconductor": "c-BN", "face": "(110)", "contact": "ZrGa"}, "name": "ZrGa on c-BN(110)", "semiconductor": "c-BN", "semiconductor_face": "(110)", "contact": "ZrGa", "contact_structure": "relaxed from COD 1522708", "contact_space_group": "I4_1/amd", "spin": "none, so any magnetic order is left out", "terminating_element": null, "segregated_element": null, "method": "Periodic cells of alternating semiconductor and contact, each with two interfaces and its own orientation of the contact, which takes the strain. The learned potential PET-MAD chose each cell's endings and arrangement. Our DFT code then relaxed all but the semiconductor's middle in r²SCAN (PAW, 480 eV). A barrier joins r²SCAN's Fermi level to the bulk's HSE06 band edges through the electrostatic potential in that middle, with spin–orbit coupling in the valence edge. It and the interface energy are means of the cell's two interfaces. The interface energy is against the bulk semiconductor and the strained contact, whose strain energy is the learned potential's, at the chemical potentials given, which are in the middle of any range that is left free, and against the pure element for any added atoms. That with no reservoir has each cell at the potentials that favour it least, of those that the two crystals allow. A relaxation has settled once its forces are under 0.12 eV/Å and the next step promises under 0.03 eV, or once they are under 0.35 eV/Å and two steps have gained under 0.03 eV.", "check_against_measurements": {"summary": "This method failed its comparison with measurements on such contacts. Against published electron barriers of 13 contacts on GaN and AlN, it was 1.16 eV off (root mean square), though studies of n-type and p-type layers differ by more than that among themselves. Within one study, the difference between two contacts was 1.00 eV off, which is worse than the 0.42 eV of predicting none. AlGaN₂, BN, most compounds and interface energies are unchecked. That comparison came before the search was made to favour stoichiometric faces, and a rerun of most of its cases was still worse than predicting none. The calculated gaps of GaN and AlN are 3.15 and 5.61 eV, against a measured 3.43 (Liu et al., MRS Proceedings) and 6.02 (Physical Review B 82, 075208, 2010). So these values are this method's, and aren't known to be a real contact's.", "properties": {}}, "notes": ["with one cell, the barrier is that of the arrangement found, and another search could give a different one", "every interface is clean and at 0 K; the search lets the outer 3 to 4 Å of each crystal mix, which for a reactive metal can take up most or all of the contact, as that may be only 11 Å thick", "the search is short and can miss the lowest arrangement, and the barriers have no image lowering or band bending", "the k-mesh is shifted to leave out the zone's centre, so states at a band's very edge aren't sampled; a negative barrier means that the Fermi level lies in the band, and its size is rough", "VASP supplied the band edges' small steps from the k-mesh to the true extrema, and the spin–orbit shift", "in choosing the cells, any more or less N than a stoichiometric face has was priced at whichever end of the semiconductor's range of chemical potentials favours it least"], "electron_barrier_eV": 2.69, "hole_barrier_eV": 3.1, "hse06_band_gap_eV": 5.78, "interface_energy_J_per_m2": 2.86, "interface_energy_with_no_reservoir_J_per_m2": 2.86, "values_are": "means over the cells", "cells_without_a_result": 0, "barrier_standard_error_eV": 0.27, "barrier_standard_error_is": "from the 0.27 eV by which such a contact's cells usually scatter", "chemical_potentials_against_the_elements_eV": {"B": -1.32, "N": -1.32, "Zr": -0.73, "Ga": -0.73}, "cells": [{"contact_face": "(001)", "contact_strains_percent": [-1.1, -6.7], "area_angstrom2": 55.4, "formula": "B96Ga32N96Zr32", "electron_barrier_eV": 2.69, "hole_barrier_eV": 3.1, "interface_energy_J_per_m2": 2.86, "k_mesh": [4, 4, 1], "largest_force_eV_per_angstrom": 0.146, "relaxation_settled": true, "thickest_mixed_layer_angstrom": 0.0, "contact_atoms": 64, "contact_atoms_over_3.6_angstrom_from_the_semiconductors": 48, "structure_from_the_learned_potential": {"lattice_angstrom": [[0.0, 7.227, 0.0], [-7.665, 0.0, 0.0], [-3.203, 0.026, 42.329]], "species": ["Zr", "Zr", "Zr", "Zr", "Ga", "Ga", "Ga", "Ga", "Ga", "Ga", "Ga", "Ga", "Zr", "Zr", "Zr", "Zr", "N", "N", "N", "N", "N", "N", "B", "B", "B", "B", "B", "B", "N", "N", "N", "N", "B", "B", "B", "B", "B", "B", "N", "N", "N", "N", "N", "N", "N", "N", "B", "B", "B", "B", "B", "B", "N", "B", "B", "N", "B", "N", "N", "B", "B", "B", "N", "N", "N", "N", "B", "N", "N", "N", "B", "N", "B", "B", "B", "B", "N", "N", "N", "N", "N", "N", "B", "B", "B", "B", "B", "B", "N", "N", "N", "N", "N", "N", "B", "B", "B", "B", "B", "B", "N", "N", "N", "N", "N", "N", "B", "B", "B", "B", "B", "B", "N", "N", "N", "N", "N", "N", "B", "B", "B", "B", "B", "B", "N", "N", "N", "N", "N", "N", "B", "B", "B", "B", "B", "B", "N", "N", "N", "N", "N", "N", "B", "B", "B", "B", "B", "B", "N", "B", "B", "N", "B", "B", "B", "N", "N", "N", "N", "B", "N", "N", "B", "B", "B", "B", "B", "B", "N", "N", "N", "N", "B", "B", "B", "B", "B", "B", "N", "N", "N", "N", "N", "N", "N", "N", "B", "B", "B", "B", "B", "B", "N", "N", "N", "N", "B", "B", "B", "B", "B", "B", "N", "N", "N", "N", "N", "N", "Zr", "Zr", "Zr", "Zr", "Ga", "Ga", "Ga", "Ga", "Ga", "Ga", "Ga", "Ga", "Zr", "Zr", "Zr", "Zr", "Zr", "Zr", "Zr", "Zr", "Ga", "Ga", "Ga", "Ga", "Ga", "Ga", "Ga", "Ga", "Zr", "Zr", "Zr", "Zr", "Zr", "Zr", "Zr", "Zr", "Ga", "Ga", "Ga", "Ga", "Ga", "Ga", "Ga", "Ga", "Zr", "Zr", "Zr", "Zr"], "cartesian_positions_angstrom": [[-0.637, 2.948, -14.883], [-0.638, 6.561, -14.883], [-4.483, 2.948, -14.883], [-4.483, 6.561, -14.883], [-2.559, 4.758, -14.135], [-2.559, 1.145, -14.135], [-6.392, 4.758, -14.047], [-6.392, 1.144, -14.047], [-4.472, 1.144, -12.477], [-4.472, 4.757, -12.476], [-0.647, 4.757, -12.475], [-0.647, 1.144, -12.476], [-2.561, 6.559, -11.816], [-2.561, 2.946, -11.815], [-6.393, 6.587, -11.536], [-6.393, 2.974, -11.536], [-2.556, 6.254, -9.588], [-2.555, 2.638, -9.585], [-7.645, 6.254, -9.549], [-5.127, 6.263, -9.558], [-7.644, 2.646, -9.547], [-5.13, 2.648, -9.556], [-6.385, 1.826, -9.43], [-6.381, 5.44, -9.429], [-1.26, 5.547, -9.4], [-1.257, 1.935, -9.397], [-3.854, 1.933, -9.403], [-3.852, 5.549, -9.404], [-1.273, 4.473, -8.342], [-1.28, 0.862, -8.336], [-3.845, 0.859, -8.343], [-3.835, 4.474, -8.344], [-2.56, -0.008, -8.299], [-7.646, 3.587, -8.289], [-5.129, 7.19, -8.291], [-7.651, 7.203, -8.295], [-5.12, 3.579, -8.293], [-2.554, 3.606, -8.301], [-6.385, 0.846, -8.282], [-6.38, 4.455, -8.282], [-2.562, 2.697, -7.034], [-2.559, 6.313, -7.027], [-0.001, 2.689, -7.018], [-0.003, 6.299, -7.024], [-5.108, 2.683, -7.02], [-5.109, 6.299, -7.014], [-3.838, 5.414, -6.993], [-3.838, 1.795, -6.99], [-6.389, 1.784, -6.984], [-1.277, 5.417, -6.993], [-1.274, 1.807, -6.988], [-6.386, 5.397, -6.986], [-3.835, 0.889, -5.741], [-7.664, 3.602, -5.734], [-2.552, 3.606, -5.74], [-3.831, 4.499, -5.75], [-5.11, 3.598, -5.735], [-1.278, 4.506, -5.746], [-1.28, 0.888, -5.746], [-7.666, -0.016, -5.736], [-5.111, -0.019, -5.725], [-2.557, -0.009, -5.731], [-6.386, 4.5, -5.732], [-6.389, 0.881, -5.733], [-7.668, 2.702, -4.471], [-2.556, 2.708, -4.475], [-3.833, 1.808, -4.454], [-5.112, 2.704, -4.47], [-2.56, 6.316, -4.469], [-0.004, 6.315, -4.471], [-3.83, 5.411, -4.46], [-5.104, 6.309, -4.462], [-1.281, 5.419, -4.457], [-6.387, 5.418, -4.454], [-1.28, 1.804, -4.458], [-6.388, 1.8, -4.456], [-1.278, 4.517, -3.194], [-1.278, 0.903, -3.194], [-6.387, 4.517, -3.194], [-6.387, 0.903, -3.194], [-3.832, 4.517, -3.194], [-3.832, 0.903, -3.194], [0.0, 0.0, -3.194], [0.0, 3.613, -3.194], [-5.11, 0.0, -3.194], [-5.11, 3.613, -3.194], [-2.555, 0.0, -3.194], [-2.555, 3.613, -3.194], [0.0, 6.323, -1.916], [0.0, 2.71, -1.916], [-5.11, 6.323, -1.916], [-5.11, 2.71, -1.916], [-2.555, 6.323, -1.916], [-2.555, 2.71, -1.916], [-6.387, 1.807, -1.916], [-6.387, 5.42, -1.916], [-3.832, 1.807, -1.916], [-3.832, 5.42, -1.916], [-1.278, 1.807, -1.916], [-1.278, 5.42, -1.916], [-6.387, 0.903, -0.639], [-6.387, 4.517, -0.639], [-3.832, 0.903, -0.639], [-3.832, 4.517, -0.639], [-1.278, 0.903, -0.639], [-1.278, 4.517, -0.639], [-5.11, 3.613, -0.639], [-5.11, 7.227, -0.639], [-2.555, 3.613, -0.639], [-2.555, 7.227, -0.639], [0.0, 3.613, -0.639], [0.0, 7.227, -0.639], [-5.11, 2.71, 0.639], [-5.11, 6.323, 0.639], [-2.555, 2.71, 0.639], [-2.555, 6.323, 0.639], [-7.665, 2.71, 0.639], [-7.665, 6.323, 0.639], [-3.832, 5.42, 0.639], [-3.832, 1.807, 0.639], [-1.278, 5.42, 0.639], [-1.278, 1.807, 0.639], [-6.387, 5.42, 0.639], [-6.387, 1.807, 0.639], [-3.832, 4.517, 1.916], [-3.832, 0.903, 1.916], [-1.278, 4.517, 1.916], [-1.278, 0.903, 1.916], [-6.387, 4.517, 1.916], [-6.387, 0.903, 1.916], [-2.555, 0.0, 1.916], [-2.555, 3.613, 1.916], [0.0, 0.0, 1.916], [0.0, 3.613, 1.916], [-5.11, 0.0, 1.916], [-5.11, 3.613, 1.916], [-2.555, 6.323, 3.194], [-2.555, 2.71, 3.194], [0.0, 6.323, 3.194], [0.0, 2.71, 3.194], [-5.11, 6.323, 3.194], [-5.11, 2.71, 3.194], [-1.278, 1.807, 3.194], [-1.278, 5.42, 3.194], [-6.387, 1.807, 3.194], [-6.387, 5.42, 3.194], [-3.832, 1.807, 3.194], [-3.832, 5.42, 3.194], [-6.389, 0.893, 4.466], [0.006, 3.606, 4.454], [-5.112, -0.004, 4.462], [-1.279, 0.898, 4.47], [-7.667, -0.005, 4.453], [-5.114, 3.614, 4.455], [-2.554, 3.613, 4.459], [-6.389, 4.513, 4.468], [-1.273, 4.504, 4.467], [-3.834, 0.894, 4.471], [-3.835, 4.507, 4.469], [-2.552, -0.004, 4.462], [-7.672, 6.31, 5.734], [0.003, 2.697, 5.736], [-1.277, 1.802, 5.73], [-3.829, 5.409, 5.734], [-6.391, 5.412, 5.73], [-6.391, 1.789, 5.73], [-1.276, 5.402, 5.729], [-3.834, 1.807, 5.73], [-5.119, 2.698, 5.742], [-2.557, 2.701, 5.747], [-5.106, 6.305, 5.747], [-2.553, 6.307, 5.75], [-0.003, -0.016, 6.985], [-0.002, 3.6, 6.985], [-2.553, 3.614, 6.991], [-5.112, 3.609, 6.993], [-2.553, 0.001, 6.99], [-5.107, -0.0, 6.988], [-1.282, 0.885, 7.009], [-1.282, 4.497, 7.013], [-6.386, 4.497, 7.013], [-6.386, 0.879, 7.015], [-3.835, 4.507, 7.031], [-3.829, 0.9, 7.024], [0.007, 2.644, 8.27], [-0.002, 6.253, 8.269], [-1.26, 1.78, 8.284], [-6.393, 1.776, 8.29], [-1.272, 5.389, 8.291], [-3.831, 1.81, 8.295], [-6.394, 5.394, 8.289], [-3.83, 5.427, 8.296], [-2.546, 2.671, 8.336], [-5.113, 2.674, 8.341], [-2.549, 6.293, 8.336], [-5.114, 6.289, 8.337], [0.004, 3.634, 9.413], [0.004, 0.018, 9.412], [-2.527, 3.743, 9.401], [-2.53, 0.137, 9.4], [-5.13, 0.135, 9.399], [-5.129, 3.743, 9.402], [-1.248, 4.452, 9.546], [-6.412, 0.841, 9.544], [-1.246, 0.841, 9.536], [-6.408, 4.455, 9.542], [-3.828, 4.448, 9.582], [-3.831, 0.841, 9.585], [-0.0, 4.791, 11.521], [-0.002, 1.178, 11.52], [-3.84, 4.768, 11.834], [-3.84, 1.155, 11.835], [-1.901, 2.964, 12.404], [-1.901, 6.576, 12.404], [-5.771, 6.576, 12.416], [-5.771, 2.962, 12.417], [-1.921, 4.771, 14.084], [-1.921, 1.158, 14.084], [-5.76, 4.771, 14.091], [-5.761, 1.157, 14.091], [-3.84, 2.964, 14.855], [-3.839, 6.578, 14.855], [-0.01, 2.964, 14.838], [-0.01, 6.577, 14.838], [-5.762, 4.769, 16.906], [-1.925, 4.769, 16.904], [-5.762, 1.156, 16.906], [-1.925, 1.156, 16.904], [-0.011, 2.962, 17.724], [-3.844, 2.963, 17.728], [-0.011, 6.576, 17.724], [-3.844, 6.576, 17.728], [-5.759, 2.965, 19.327], [-1.927, 2.965, 19.325], [-5.759, 6.578, 19.327], [-1.927, 6.578, 19.325], [-0.011, 4.772, 20.144], [-3.843, 4.772, 20.147], [-0.011, 1.159, 20.144], [-3.843, 1.159, 20.147], [-1.927, 2.969, 22.201], [-5.76, 2.969, 22.205], [-1.927, 6.582, 22.201], [-5.76, 6.582, 22.205], [-0.013, 1.164, 22.967], [-3.841, 1.164, 22.968], [-0.013, 4.777, 22.967], [-3.841, 4.777, 22.968], [-0.016, 2.971, 24.617], [-3.842, 2.971, 24.618], [-0.016, 6.584, 24.617], [-3.842, 6.584, 24.618], [-1.929, 1.164, 25.397], [-5.762, 1.164, 25.368], [-1.929, 4.778, 25.397], [-5.762, 4.777, 25.368]]}, "structure_relaxed_in_r2scan": {"lattice_angstrom": [[0.0, 7.227, 0.0], [-7.665, 0.0, 0.0], [-3.19, -0.057, 42.079]], "species": ["Zr", "Zr", "Zr", "Zr", "Ga", "Ga", "Ga", "Ga", "Ga", "Ga", "Ga", "Ga", "Zr", "Zr", "Zr", "Zr", "N", "N", "N", "N", "N", "N", "B", "B", "B", "B", "B", "B", "N", "N", "N", "N", "B", "B", "B", "B", "B", "B", "N", "N", "N", "N", "N", "N", "N", "N", "B", "B", "B", "B", "B", "B", "N", "B", "B", "N", "B", "N", "N", "B", "B", "B", "N", "N", "N", "N", "B", "N", "N", "N", "B", "N", "B", "B", "B", "B", "N", "N", "N", "N", "N", "N", "B", "B", "B", "B", "B", "B", "N", "N", "N", "N", "N", "N", "B", "B", "B", "B", "B", "B", "N", "N", "N", "N", "N", "N", "B", "B", "B", "B", "B", "B", "N", "N", "N", "N", "N", "N", "B", "B", "B", "B", "B", "B", "N", "N", "N", "N", "N", "N", "B", "B", "B", "B", "B", "B", "N", "N", "N", "N", "N", "N", "B", "B", "B", "B", "B", "B", "N", "B", "B", "N", "B", "B", "B", "N", "N", "N", "N", "B", "N", "N", "B", "B", "B", "B", "B", "B", "N", "N", "N", "N", "B", "B", "B", "B", "B", "B", "N", "N", "N", "N", "N", "N", "N", "N", "B", "B", "B", "B", "B", "B", "N", "N", "N", "N", "B", "B", "B", "B", "B", "B", "N", "N", "N", "N", "N", "N", "Zr", "Zr", "Zr", "Zr", "Ga", "Ga", "Ga", "Ga", "Ga", "Ga", "Ga", "Ga", "Zr", "Zr", "Zr", "Zr", "Zr", "Zr", "Zr", "Zr", "Ga", "Ga", "Ga", "Ga", "Ga", "Ga", "Ga", "Ga", "Zr", "Zr", "Zr", "Zr", "Zr", "Zr", "Zr", "Zr", "Ga", "Ga", "Ga", "Ga", "Ga", "Ga", "Ga", "Ga", "Zr", "Zr", "Zr", "Zr"], "cartesian_positions_angstrom": [[-0.615, 3.149, -14.744], [-0.615, 6.762, -14.744], [-4.505, 3.149, -14.744], [-4.505, 6.762, -14.744], [-2.56, 4.959, -14.04], [-2.56, 1.346, -14.04], [-6.393, 4.962, -13.925], [-6.393, 1.348, -13.925], [-4.446, 1.325, -12.402], [-4.446, 4.938, -12.402], [-0.674, 4.938, -12.402], [-0.674, 1.325, -12.401], [-2.561, 6.743, -11.719], [-2.561, 3.13, -11.719], [-6.392, 6.775, -11.472], [-6.392, 3.162, -11.473], [-2.556, 6.299, -9.555], [-2.555, 2.687, -9.555], [-7.644, 6.298, -9.533], [-5.128, 6.294, -9.537], [-7.646, 2.684, -9.535], [-5.128, 2.681, -9.538], [-6.387, 1.802, -9.525], [-6.387, 5.413, -9.524], [-1.249, 5.572, -9.429], [-1.25, 1.958, -9.428], [-3.859, 1.955, -9.429], [-3.86, 5.568, -9.429], [-1.273, 4.516, -8.333], [-1.277, 0.904, -8.329], [-3.837, 0.902, -8.329], [-3.835, 4.513, -8.33], [-2.556, 0.034, -8.313], [-7.646, 3.61, -8.318], [-5.128, 7.22, -8.321], [-7.648, 7.226, -8.317], [-5.126, 3.606, -8.32], [-2.553, 3.648, -8.313], [-6.386, 0.874, -8.294], [-6.385, 4.485, -8.294], [-2.556, 2.722, -7.025], [-2.555, 6.333, -7.025], [0.001, 2.708, -7.013], [0.001, 6.321, -7.014], [-5.109, 2.707, -7.014], [-5.11, 6.321, -7.015], [-3.838, 5.434, -7.014], [-3.836, 1.82, -7.013], [-6.387, 1.8, -7.022], [-1.272, 5.434, -7.016], [-1.273, 1.823, -7.013], [-6.387, 5.412, -7.023], [-3.834, 0.905, -5.75], [-7.663, 3.609, -5.744], [-2.555, 3.623, -5.748], [-3.836, 4.519, -5.75], [-5.114, 3.609, -5.745], [-1.275, 4.52, -5.752], [-1.274, 0.906, -5.752], [-7.661, -0.004, -5.746], [-5.111, -0.004, -5.746], [-2.554, 0.008, -5.748], [-6.388, 4.513, -5.745], [-6.386, 0.899, -5.746], [-7.665, 2.707, -4.467], [-2.554, 2.715, -4.474], [-3.83, 1.809, -4.468], [-5.108, 2.708, -4.467], [-2.556, 6.327, -4.473], [-0.002, 6.321, -4.468], [-3.832, 5.422, -4.468], [-5.11, 6.322, -4.467], [-1.28, 5.421, -4.469], [-6.388, 5.418, -4.47], [-1.278, 1.808, -4.469], [-6.386, 1.803, -4.471], [-1.278, 4.517, -3.194], [-1.278, 0.903, -3.194], [-6.387, 4.517, -3.194], [-6.387, 0.903, -3.194], [-3.832, 4.517, -3.194], [-3.832, 0.903, -3.194], [0.0, 0.0, -3.194], [0.0, 3.613, -3.194], [-5.11, 0.0, -3.194], [-5.11, 3.613, -3.194], [-2.555, 0.0, -3.194], [-2.555, 3.613, -3.194], [0.0, 6.323, -1.916], [0.0, 2.71, -1.916], [-5.11, 6.323, -1.916], [-5.11, 2.71, -1.916], [-2.555, 6.323, -1.916], [-2.555, 2.71, -1.916], [-6.387, 1.807, -1.916], [-6.387, 5.42, -1.916], [-3.832, 1.807, -1.916], [-3.832, 5.42, -1.916], [-1.278, 1.807, -1.916], [-1.278, 5.42, -1.916], [-6.387, 0.903, -0.639], [-6.387, 4.517, -0.639], [-3.832, 0.903, -0.639], [-3.832, 4.517, -0.639], [-1.278, 0.903, -0.639], [-1.278, 4.517, -0.639], [-5.11, 3.613, -0.639], [-5.11, 7.227, -0.639], [-2.555, 3.613, -0.639], [-2.555, 7.227, -0.639], [0.0, 3.613, -0.639], [0.0, 7.227, -0.639], [-5.11, 2.71, 0.639], [-5.11, 6.323, 0.639], [-2.555, 2.71, 0.639], [-2.555, 6.323, 0.639], [-7.665, 2.71, 0.639], [-7.665, 6.323, 0.639], [-3.832, 5.42, 0.639], [-3.832, 1.807, 0.639], [-1.278, 5.42, 0.639], [-1.278, 1.807, 0.639], [-6.387, 5.42, 0.639], [-6.387, 1.807, 0.639], [-3.832, 4.517, 1.916], [-3.832, 0.903, 1.916], [-1.278, 4.517, 1.916], [-1.278, 0.903, 1.916], [-6.387, 4.517, 1.916], [-6.387, 0.903, 1.916], [-2.555, 0.0, 1.916], [-2.555, 3.613, 1.916], [0.0, 0.0, 1.916], [0.0, 3.613, 1.916], [-5.11, 0.0, 1.916], [-5.11, 3.613, 1.916], [-2.555, 6.323, 3.194], [-2.555, 2.71, 3.194], [0.0, 6.323, 3.194], [0.0, 2.71, 3.194], [-5.11, 6.323, 3.194], [-5.11, 2.71, 3.194], [-1.278, 1.807, 3.194], [-1.278, 5.42, 3.194], [-6.387, 1.807, 3.194], [-6.387, 5.42, 3.194], [-3.832, 1.807, 3.194], [-3.832, 5.42, 3.194], [-6.386, 0.902, 4.468], [0.0, 3.61, 4.47], [-5.109, 0.001, 4.47], [-1.278, 0.902, 4.467], [-7.664, -0.002, 4.47], [-5.111, 3.614, 4.47], [-2.555, 3.615, 4.47], [-6.388, 4.516, 4.467], [-1.277, 4.514, 4.467], [-3.832, 0.905, 4.472], [-3.833, 4.517, 4.471], [-2.555, 0.001, 4.47], [-7.664, 6.317, 5.741], [-0.0, 2.705, 5.743], [-1.276, 1.804, 5.745], [-3.832, 5.424, 5.748], [-6.388, 5.415, 5.746], [-6.389, 1.803, 5.746], [-1.275, 5.416, 5.745], [-3.833, 1.811, 5.75], [-5.11, 2.711, 5.751], [-2.556, 2.71, 5.75], [-5.11, 6.324, 5.751], [-2.554, 6.323, 5.75], [0.0, -0.008, 7.017], [0.002, 3.607, 7.018], [-2.553, 3.626, 7.014], [-5.112, 3.624, 7.015], [-2.551, 0.013, 7.013], [-5.114, 0.011, 7.015], [-1.278, 0.899, 7.01], [-1.279, 4.511, 7.011], [-6.384, 4.512, 7.012], [-6.385, 0.898, 7.011], [-3.833, 4.527, 7.028], [-3.833, 0.911, 7.029], [0.002, 2.675, 8.284], [0.001, 6.288, 8.283], [-1.26, 1.801, 8.315], [-6.404, 1.799, 8.316], [-1.26, 5.414, 8.315], [-3.832, 1.84, 8.318], [-6.404, 5.413, 8.318], [-3.834, 5.453, 8.319], [-2.552, 2.707, 8.331], [-5.112, 2.705, 8.331], [-2.554, 6.319, 8.328], [-5.113, 6.32, 8.332], [-0.0, 3.603, 9.51], [-0.002, -0.01, 9.509], [-2.526, 3.762, 9.428], [-2.526, 0.147, 9.427], [-5.138, 0.149, 9.428], [-5.14, 3.76, 9.429], [-1.255, 4.484, 9.525], [-6.411, 0.868, 9.526], [-1.256, 0.871, 9.526], [-6.411, 4.482, 9.527], [-3.834, 4.489, 9.562], [-3.831, 0.877, 9.562], [-0.002, 4.941, 11.474], [-0.003, 1.328, 11.474], [-3.836, 4.911, 11.758], [-3.835, 1.298, 11.758], [-1.912, 3.107, 12.365], [-1.912, 6.721, 12.365], [-5.758, 6.721, 12.365], [-5.758, 3.107, 12.365], [-1.914, 4.915, 13.996], [-1.914, 1.302, 13.996], [-5.755, 4.915, 13.996], [-5.755, 1.302, 13.996], [-3.835, 3.113, 14.787], [-3.835, 6.726, 14.787], [-0.003, 3.112, 14.784], [-0.003, 6.726, 14.784], [-5.753, 4.909, 16.836], [-1.916, 4.908, 16.837], [-5.753, 1.295, 16.836], [-1.916, 1.295, 16.837], [-0.002, 3.1, 17.651], [-3.835, 3.1, 17.657], [-0.002, 6.713, 17.651], [-3.835, 6.713, 17.657], [-5.751, 3.099, 19.234], [-1.919, 3.099, 19.231], [-5.751, 6.712, 19.234], [-1.919, 6.712, 19.231], [-0.003, 4.906, 20.025], [-3.834, 4.905, 20.028], [-0.003, 1.292, 20.025], [-3.834, 1.292, 20.028], [-1.918, 3.094, 22.098], [-5.751, 3.094, 22.106], [-1.918, 6.707, 22.098], [-5.751, 6.707, 22.106], [-0.007, 1.286, 22.862], [-3.83, 1.286, 22.864], [-0.007, 4.899, 22.862], [-3.83, 4.9, 22.864], [-0.007, 3.093, 24.492], [-3.83, 3.093, 24.497], [-0.007, 6.706, 24.492], [-3.83, 6.706, 24.497], [-1.919, 1.286, 25.267], [-5.75, 1.286, 25.225], [-1.919, 4.899, 25.267], [-5.75, 4.899, 25.225]]}}], "run_times": ["structure search with the learned potential PET-MAD, 2 runs (254 to 256 atoms): 975 to 1,115 s each on 16 vCPUs (AMD EPYC, Intel Xeon).", "r²SCAN relaxation in our DFT code (256 atoms): 660 s on 16 vCPUs (Intel Xeon).", "r²SCAN single point in our DFT code (256 atoms): 2,347 s on 16 vCPUs (Intel Xeon)."]}